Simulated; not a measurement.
{"formula": "Mo5Ge3C", "space_group": "P6_3/mcm", "property": "Raman spectrum", "method": {"name": "harmonic modes at Γ, from force constants by perturbation theory in r²SCAN", "program": "The DFT code, with our own scripts for the modes and their symmetries", "known_error": "In our tests on 8 metals, half of 23 measured Raman lines were met within 2.1%, but three were 13 to 15% off."}, "notes": ["The lines' areas aren't calculated.", "The k-points can move a metal's low modes far: in our tests a denser mesh raised one by half in one metal, and made a large imaginary one real in another."], "caution": "Some of these results are doubtful; see the notes after them.", "structure": {"cell": {"a": 7.413, "c": 5.303}, "sites": [["Mo", "4d", "1/3", "2/3", 0], ["Mo", "6g", 0.2267, 0, 0.25], ["Ge", "6g", 0.5965, 0, 0.25], ["C", "2b", 0, 0, 0]], "relaxed_in": "r²SCAN", "starting_structure": "a calculated one from the Materials Project"}, "values": {"lines_allowed_by_symmetry": 10, "strongest_line_cm-1": null, "strongest_line_percent_of_area": null, "strongest_line_efficiency_1e-9_per_cm_per_sr": null, "total_efficiency_1e-9_per_cm_per_sr": null, "lines": [{"frequency_cm-1": 120, "symmetry": "E2g", "kinetic_energy_and_motion": "Mo 68%, Ge 32%"}, {"frequency_cm-1": 124, "symmetry": "E1g", "kinetic_energy_and_motion": "Ge 72%, Mo 28%"}, {"frequency_cm-1": 149, "symmetry": "E1g", "kinetic_energy_and_motion": "Mo 99%"}, {"frequency_cm-1": 157, "symmetry": "E2g", "kinetic_energy_and_motion": "Mo 95%"}, {"frequency_cm-1": 191, "symmetry": "E2g", "kinetic_energy_and_motion": "Mo 87%"}, {"frequency_cm-1": 217, "symmetry": "A1g", "kinetic_energy_and_motion": "Ge 93%"}, {"frequency_cm-1": 241, "symmetry": "E1g", "kinetic_energy_and_motion": "Mo 72%, Ge 28%"}, {"frequency_cm-1": 249, "symmetry": "E2g", "kinetic_energy_and_motion": "Ge 70%, Mo 30%"}, {"frequency_cm-1": 267, "symmetry": "E2g", "kinetic_energy_and_motion": "Ge 81%, Mo 19%"}, {"frequency_cm-1": 268, "symmetry": "A1g", "kinetic_energy_and_motion": "Mo 93%"}], "optical_modes_by_where_symmetry_allows_them": {"Raman": "2A1g + 3E1g + 5E2g", "infrared": "3A2u + 5E1u", "neither Raman nor infrared": "3A2g + B1g + 4B1u + 2B2g + 2B2u + 4E2u"}}, "ground_state": {"method": "r²SCAN", "program": "dft", "energy_above_hull_meV_per_atom": 78, "magnetic_order": "none"}, "notes_on_the_results": {"notes": ["In r²SCAN the crystal has no gap, so any laser would be in resonance.", "A separate calculation of its harmonic spectrum, by frozen waves, found no imaginary mode at its own wavevectors."]}, "run_times": {"this_property": ["r²SCAN DFPT Γ-point phonons with their ground state (18 atoms, 490 k-points): 22 min on 16 vCPUs (AMD EPYC)."]}}